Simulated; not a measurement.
{"formula": "Ca2Pd3CuSn4", "space_group": "P-4m2", "property": "relaxed structure and formation energy", "method": {"name": "r²SCAN", "program": "dft", "known_error": "On alloys and other crystals with few anions or none in our tests, it missed measured formation enthalpies by 0.05 eV per atom and volumes by 1.5% on average. Its competing phases and elements may have used any of our builds. Put on one zero, their energies agreed within 0.13 meV per atom in nine of ten, but about one magnetic run in fifty ended in another state."}, "notes": ["A learned potential took the relaxation's first steps, and DFT finished it. No distortion of lower symmetry was looked for, except any that an order of spins or orbitals brings, so the crystal may be unstable against one.", "The values with spin–orbit coupling rest on a further run, with no atom moved. All the others leave it out.", "The hull is built from a list of measured and predicted phases of these elements, in the same method. Most of those were relaxed by a learned potential and then loosely by DFT, which in a few left the potential's cell as it was.", "In our tests the cohesive energies of 22 transition metals missed by 0.4 eV per atom on average, and a compound carries its elements' errors in proportion.", "The states at the Fermi level are averaged over about 0.1 eV.", "A label such as Pd1 counts that element's sites, in the structure's order.", "The formation energy is relative to fcc Ca, fcc Pd (ferromagnetic in r²SCAN, unlike the real metal; the moments lower that metal by about 10 meV per Pd atom), fcc Cu and grey Sn.", "Our list of phases has no other structure of this formula, so none was compared.", "r²SCAN puts grey tin, the reference for Sn, about 0.1 eV per atom too far below white tin, the metal (against the real difference in Mehl et al., arXiv:2010.07168). So a metal's formation energy can be about 0.1 eV too high for each Sn atom, as our fit to measured intermetallics also finds, with a wide scatter. That changes its energy above the hull only where elemental Sn is a competing phase."], "values": {"formation_energy_eV_per_atom": -0.594, "energy_above_hull_meV_per_atom": 40, "cohesive_energy_eV_per_atom": 3.93, "band_gap_eV": 0.0, "states_at_fermi_level_per_eV_per_atom": 0.41, "unenhanced_sommerfeld_coefficient_mJ_per_K2_per_mol_of_atoms": 0.96, "density_g_per_cm3": 7.06, "volume_Å3_per_atom": 22.05, "magnetic_order": "none", "formation_energy_with_spin_orbit_eV_per_atom": -0.59, "band_gap_with_spin_orbit_eV": 0.0, "states_at_fermi_level_with_spin_orbit_per_eV_per_atom": 0.41, "dimensions_of_bonding": 3, "is_polar": false, "nearest_neighbours_Å": {"Cu–Sn": 2.62, "Pd–Sn": 2.62, "Ca–Sn": 3.43}, "neighbours": {"Ca": "8 Sn (4 at 3.43 and 4 at 3.61 Å), 6 Pd (2 at 3.45 and 4 at 3.46 Å) and 2 Cu at 3.45 Å [1 more Sn at 3.95 Å]", "Pd1": "4 Sn at 2.62 Å, 4 Cu at 3.19 Å and 4 Ca at 3.45 Å", "Pd2": "5 Sn (1 at 2.62 and 4 at 2.69 Å) and 4 Ca at 3.46 Å", "Cu": "4 Sn at 2.62 Å, 4 Pd at 3.19 Å and 4 Ca at 3.45 Å", "Sn1 and Sn2": "4 Pd at 2.69 Å, 4 Sn at 3.19 Å and 4 Ca at 3.61 Å [distorted cuboctahedron]", "Sn3": "3 Pd at 2.62 Å, 2 Cu at 2.62 Å and 4 Ca at 3.43 Å [1 more Ca at 3.95 Å]"}, "lowest_mixture_of_other_formulas": [{"formula": "Ca2Pd3Sn5", "space_group": "Cmc2_1", "share_of_atoms": 0.5, "formation_energy_eV_per_atom": -0.661, "structure_is_from": "Alexandria"}, {"formula": "CaPdSn", "space_group": "Pnma", "share_of_atoms": 0.3, "formation_energy_eV_per_atom": -0.843, "structure_is_from": "the Materials Project"}, {"formula": "PdSn", "space_group": "Pnma", "share_of_atoms": 0.1, "formation_energy_eV_per_atom": -0.503, "structure_is_from": "the Materials Project"}, {"formula": "Cu", "share_of_atoms": 0.1}], "energy_above_that_mixture_meV_per_atom": 40}, "structure": {"cell": {"a": 4.506, "c": 10.859}, "sites": [["Ca", "2g", 0, 0.5, 0.2403], ["Pd", "1a", 0, 0, 0], ["Pd", "2g", 0, 0.5, 0.6354], ["Cu", "1b", 0.5, 0.5, 0], ["Sn", "1c", 0.5, 0.5, 0.5], ["Sn", "1d", 0, 0, 0.5], ["Sn", "2g", 0, 0.5, 0.8763]], "relaxed_in": "r²SCAN", "before_relaxation": {"source": "a calculated one from the Alexandria database", "space_group": "P-4m2", "cell": {"a": 4.51, "c": 11.132}, "sites": [["Ca", "2g", 0, 0.5, 0.2408], ["Pd", "1a", 0, 0, 0], ["Pd", "2g", 0, 0.5, 0.6375], ["Cu", "1b", 0.5, 0.5, 0], ["Sn", "1c", 0.5, 0.5, 0.5], ["Sn", "1d", 0, 0, 0.5], ["Sn", "2g", 0, 0.5, 0.8748]]}}, "notes_on_the_results": {"notes": ["No lower state came from starting with parallel spins."]}, "run_times": {"relaxation_and_ground_state": ["The learned potential PET-MAD, first guess at the structure, which DFT may not use (10 atoms): 16 s on 4 vCPUs (Intel Xeon).", "r²SCAN single point, 5 runs (10 atoms): from 15 s (144 k-points, light settings) to 30 s (384 k-points) on 4 vCPUs (AMD EPYC), summing to 1.8 min.", "r²SCAN relaxation (10 atoms, 192 k-points, 5 steps): 12 s on 16 vCPUs (AMD EPYC).", "r²SCAN single point with band energies (10 atoms, 196 k-points, bands at 121 k-points): 17 s on 16 vCPUs (AMD EPYC).", "r²SCAN single point with density of states (10 atoms, 147 k-points, 1,176-point k-mesh for the density of states): 17 s on 16 vCPUs (AMD EPYC).", "r²SCAN+SOC single point with density of states (10 atoms, 147 k-points, 1,176-point k-mesh for the density of states): 53 s on 16 vCPUs (AMD EPYC).", "Together these used 35 vCPU-minutes."]}}